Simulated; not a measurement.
{"property": "capture of carriers at a defect's level", "host": "germanium", "formula": "Ge", "space_group": "Fd-3m", "defect": "Ni on a site of Ge", "symbol": "Ni_Ge", "level": "(-1/-2)", "series": ["Capture at the levels of Ni_Ge in germanium", "Capture at the (-1/-2) level of Ni_Ge in germanium, alone and with a neighbouring defect", "Capture at the (-1/-2) level of defects on a site of Ge in germanium", "Capture at the (-1/-2) level of Ni on a group-IV site, in several hosts"], "method": "Every value is calculated by DFT, and not measured, in our plane-wave PAW DFT code. Each is under its method's name: the screened hybrid HSE06; DD-r²SCAN, which is r²SCAN with a share of 1/ε∞ = 0.065 of unscreened exact exchange; the middle-range hybrid HISS; or plain r²SCAN, whose gap is too narrow. The cell has 216 sites, on the measured lattice (at 298 K, doi:10.1107/S0021889875010965), with a shifted 2×2×2 k-mesh and smooth cutoffs centred on 360 eV (HSE06 and HISS) and 480 eV (DD-r²SCAN and r²SCAN). The defect's runs and the band edges take large frozen cores for Ge. Each charge's start came from a search of many sites, shapes and spins in r²SCAN and HSE06. HSE06 relaxed those starts. To find two states that a downhill path joins, one charge's structure is then given the other charge and relaxed. Each method relaxed both states at those spins, and followed each along the line through the minima, with closed shells kept unpolarised. Lower electronic states were searched for at both minima's structures, and not at the other points. The points take a looser SCF tolerance than the default, which moved a test's energy by under 0.2 meV. Where the carrier leaves its orbital on the defect, the difference of the two curves is extended as a straight line. Levels have Kumagai and Oba's correction (Phys. Rev. B 89, 195205), and count from that method's own band edges. Cross-sections follow Alkauskas, Yan and Van de Walle (Phys. Rev. B 90, 075202), on each method's anharmonic curves. All take HSE06's electron–phonon coupling with the bands within 26 meV of the edge, uncorrected for the cell's charge, and a point charge's Sommerfeld factor at HSE06's harmonic mean mass. That analysis is by our own code. There is no spin–orbit coupling, dispersion term, vibrational entropy or narrowing of the gap by vibrations.", "lab_check": {"result": "This kind missed most of the marks that were set before it was compared with measurements. Only its levels passed. The figures are HSE06's, mostly for Si, Ge and GaN, and no gate oxide or silicon nitride was checked.", "levels": "Passed in HSE06 and DD-r²SCAN, and missed in the other two. 55 of 57 were found, and missed by 0.13 eV on average (10% of the gap), and by up to 0.67. DD-r²SCAN's missed by 0.13, HISS's by 0.18 and r²SCAN's by 0.28. Differences within a host missed by 0.14 eV, which is 90% of their mean size, though those over 0.2 eV had the right sign in 93% of pairs. The only three in oxides (Ga₂O₃ and ZnO) were all about 0.4 eV too shallow (34 to 71% of their depth). HSE06's gaps of GaN and AlN are 8% too narrow, and the other hybrids' 5 to 16% too wide. Oxides' gaps may be further off.", "relaxation_energies": "Missed. 20 were too large by 0.17 eV on average (53% of the measured mean), as an offset and not a factor, and the other hybrids' were larger still. In GaN about 0.07 eV of that comes from how the measured ones are defined. Changes within a host were good to 28%, and those over 0.1 eV had the right sign in 96% of pairs. Ten phonon energies were 37% too low, largely as they leave out the ions beyond the cell.", "light": "Missed. All 16 energies were too low, by 0.45 eV on average (17%; DD-r²SCAN's missed by 12% and HISS's by 11%) and by up to 1.3 in ZnO, though changes over 0.2 eV within a host all had the right sign. Ten widths in GaN were within 11% on average, but their order was unreliable.", "cross_sections": "Missed badly. 30 of 44 got a value. The 16 that release under three times their relaxation energy were off by a median factor of 10, and by up to 10⁵. The other 14 were off by a median factor of about 6,000, and by up to 10¹⁰ or more, nearly all too low, as were all 7 at attractive centres.", "barriers": "Missed. The cross-sections' own had a value for only 11, which missed by 0.02 eV on average, or as much as their size. Of the 16 classical barriers on the curves, 8 were under 0.1 eV, and the rest were 0.12 to 2.3 eV. So a high barrier or a small cross-section here doesn't show that the real capture is slow."}, "known_error": "A random sample, of 69 levels of 25 defects, was repeated in HSE06 in a cell about twice as large, at one k-point. In gaps over 2 eV the levels moved by 0.3% of the gap on average, the relaxation energies by 1.5% of their mean and the barriers by 5% of theirs. In narrower gaps those were 1.3%, 7% and 27%, the last mostly in a few cases. Cross-sections typically moved under twofold, but at worst by over 10⁵ (in Ge). By the later, fuller set of those repeats, about one in nine distances between the minima, and one in seven Huang–Rhys factors, moved by 10% or more. Searching 26 crossings in all coordinates changed their barriers by about 20% of their mean, and lowered 5 by over 0.1 eV. In a small cell, VASP's HSE06 repeated 172 sums of the two relaxation energies to 0.3% of their mean in the wider gaps, and to 0.5% in the narrower. In one more it ended in another electronic state, and was 55% higher. A barrier that rests on an extended curve is rough. Searching 47 defects again, with three times the random moves, found a state that was over 0.1 eV lower at 5 of their 154 stable charges (3%), all in oxides.", "definitions": "Q is the mass-weighted distance along the straight line from the higher charge's minimum (x = 0) to the lower's (x = 1). A charge's relaxation energy is its energy at the other's structure above its own minimum. Its phonon energy is from the cell's curvature along Q about that minimum, and its Huang–Rhys factor counts the phonons in its relaxation. A barrier on the curves is the least classical energy at which the two states meet, with the carrier at its band's edge. Tunnelling or a crossing off the line can make a real activation energy far lower, and a repulsive centre's field adds to it. Marcus's is (released − λ)²/4λ, for the mean relaxation energy λ, where the two are within twofold. A capture is inverted if it releases more than the final charge's relaxation energy. Light's energies are vertical ones, between the level and that band's edge. They're given where they lie in the gap and both charges keep the carrier on the defect, and don't show that it glows. A width is at half height, for a Gaussian. It takes one vibration along the line for all those in the cell, and so is narrower than they would give wherever soft and stiff ones both take part. A cross-section is for direct capture by many phonons alone, into one final structure, and is the coefficient over √(3kT/m), with the density-of-states mass. It leaves out capture through excited or hydrogen-like states, other vibrations, Auger capture and light, so a real one can be far larger. The carrier is taken to be in its band, though many oxides trap holes by themselves. A host's atom between the sites, with an empty site beside it, has sometimes just swung aside by about 1 Å, with its bonds whole. A small v is a vacancy.", "notes_with_values_in_HSE06_unless_they_name_another_method": ["Some of these results are doubtful; see the notes after them."], "band_gap_eV": {"HSE06": 0.79, "DD-r²SCAN": 0.7, "HISS": 1.06, "r²SCAN": 0.45}, "level_above_valence_band_eV": {"HSE06": 0.37, "DD-r²SCAN": 0.39, "HISS": 0.4, "r²SCAN": 0.36}, "distance_between_the_minima_u½Å": {"HSE06": 2.23, "DD-r²SCAN": 1.9, "HISS": 2.44, "r²SCAN": 1.66}, "longest_move_of_an_atom_Å": {"HSE06": 0.08, "DD-r²SCAN": 0.07, "HISS": 0.09, "r²SCAN": 0.06}, "states": [{"charge": -1, "net_spin_μB": 1, "structure_in_HSE06": "One Ni lies on a 4-fold site of Ge, with 4 Ge at 2.29 to 2.34 Å.", "relaxation_energy_eV": {"HSE06": 0.06, "DD-r²SCAN": 0.05, "HISS": 0.08, "r²SCAN": 0.03}, "phonon_energy_meV": {"HSE06": 11, "DD-r²SCAN": 11, "HISS": 11, "r²SCAN": 11}, "Huang_Rhys_factor": {"HSE06": 5.7, "DD-r²SCAN": 4.4, "HISS": 6.7, "r²SCAN": 3.2}}, {"charge": -2, "net_spin_μB": 2, "structure_in_HSE06": "One Ni lies on a 4-fold site of Ge, with 4 Ge at 2.30 to 2.33 Å.", "relaxation_energy_eV": {"HSE06": 0.07, "DD-r²SCAN": 0.06, "HISS": 0.09, "r²SCAN": 0.05}, "phonon_energy_meV": {"HSE06": 11, "DD-r²SCAN": 12, "HISS": 11, "r²SCAN": 12}, "Huang_Rhys_factor": {"HSE06": 6.7, "DD-r²SCAN": 5.1, "HISS": 8.4, "r²SCAN": 3.8}}], "electron_capture": {"reaction": "Ni_Ge(-1) + e⁻ → Ni_Ge(-2)", "centre": "repulsive", "energy_released_eV": {"HSE06": 0.42, "DD-r²SCAN": 0.31, "HISS": 0.66, "r²SCAN": 0.09}, "barrier_on_the_curves_eV": {"HSE06": 0.43, "DD-r²SCAN": 0.23, "HISS": 1.23, "r²SCAN": 0.01}, "Marcus's_barrier_eV": {"HSE06": 0.48, "DD-r²SCAN": 0.3, "HISS": 0.97, "r²SCAN": 0.01}, "emitted_light_eV": {"HSE06": 0.35, "DD-r²SCAN": 0.25, "HISS": 0.57}, "its_width_at_0_K_eV": {"HSE06": 0.07, "DD-r²SCAN": 0.07, "HISS": 0.08}, "absorbed_light_that_frees_the_carrier_eV": {"HSE06": 0.49, "DD-r²SCAN": 0.36, "HISS": 0.74, "r²SCAN": 0.12}, "doubts_on_the_cross_section": "In HSE06 the capture releases over three times its relaxation energy, where one vibration gives far too little, and other routes usually take over.", "direct_multiphonon_cross_section_at_300_K_cm²": {"HSE06": 7.2e-23, "DD-r²SCAN": 2e-20, "HISS": "under 1e-24", "r²SCAN": 8.4e-18}, "in_HSE06": {"coupling_eV_per_u½Å": 0.001, "coupling_taken_at": "Ni_Ge(-2)", "Sommerfeld_factor_at_300_K": 0.17, "coefficient_at_300_K_cm³_per_s": 1.8e-15, "cross_section_cm²": {"150 K": "under 1e-24", "450 K": 3.6e-21}, "its_activation_energy_near_300_K_eV": 0.28}}, "hole_capture": {"reaction": "Ni_Ge(-2) + h⁺ → Ni_Ge(-1)", "centre": "attractive", "energy_released_eV": {"HSE06": 0.37, "DD-r²SCAN": 0.39, "HISS": 0.4, "r²SCAN": 0.36}, "barrier_rests_on_an_extended_curve_in": "HSE06, DD-r²SCAN and HISS", "barrier_on_the_curves_eV": {"HSE06": 0.45, "DD-r²SCAN": 0.61, "HISS": 0.49, "r²SCAN": "not found, as the level stops moving"}, "Marcus's_barrier_eV": {"HSE06": 0.33, "DD-r²SCAN": 0.52, "HISS": 0.29, "r²SCAN": 0.64}, "emitted_light_eV": {"HSE06": 0.31, "DD-r²SCAN": 0.34, "HISS": 0.32, "r²SCAN": 0.32}, "its_width_at_0_K_eV": {"HSE06": 0.05, "DD-r²SCAN": 0.05, "HISS": 0.06, "r²SCAN": 0.04}, "absorbed_light_that_frees_the_carrier_eV": {"HSE06": 0.44, "DD-r²SCAN": 0.45, "HISS": 0.49, "r²SCAN": 0.4}, "doubts_on_the_cross_section": "In HSE06 the capture releases over three times its relaxation energy, where one vibration gives far too little, and other routes usually take over. An attractive centre often captures much faster through its hydrogen-like states.", "direct_multiphonon_cross_section_at_300_K_cm²": {"HSE06": 7.8e-19, "DD-r²SCAN": 6.4e-21, "HISS": 5.3e-19}, "its_range_among_the_hybrids_in_decades": 2.1, "in_HSE06": {"coupling_eV_per_u½Å": 0.025, "coupling_taken_at": "Ni_Ge(-1)", "Sommerfeld_factor_at_300_K": 5.9, "coefficient_at_300_K_cm³_per_s": 1.5e-11, "cross_section_cm²": {"150 K": 9.1e-23, "450 K": 4.8e-17}, "its_activation_energy_near_300_K_eV": 0.3}}, "agreement_between_methods": {"the_level_lies": {"in the gap's lower half": "HSE06 and HISS", "in the gap's upper half": "DD-r²SCAN and r²SCAN"}, "the_lower_barrier_on_the_curves_is": {"neither, within 0.05 eV or both too high": "HSE06", "the electron's": "DD-r²SCAN", "the hole's": "HISS"}, "the_electron's_capture_is": {"inverted": "HSE06, DD-r²SCAN, HISS and r²SCAN"}, "the_hole's_capture_is": {"inverted": "HSE06, DD-r²SCAN, HISS and r²SCAN"}, "range_of_λ_among_the_hybrids_as_percent_of_its_mean": 45}, "atoms_in_HSE06": {"orbital_that_takes_the_carrier": "By Löwdin's projections at x = 0.5 and one k-point, which can make like atoms differ, it has 14% on Ge4 (mostly p), 7% on Ni1 (mostly d), 7% on Ge2 (mostly p) and 7% on Ge1 (mostly p), and 20% on the half of the atoms that is furthest from the defect.", "bonds_and_near_distances_that_change_most_Å_from_-1_to_-2": ["Ge5–Ge1 2.480 → 2.458", "Ge1–Ge8 2.480 → 2.458", "Ge7–Ge2 2.480 → 2.458", "Ge2–Ge6 2.480 → 2.458", "Ge9–Ge4 2.482 → 2.464", "Ge10–Ge3 2.482 → 2.464"], "columns": "atom | place at x = 0, in Å from the defect's middle | move to x = 1, in Å | moments at x = 0 and 1, in μB", "nearest_atoms": ["Ni1 | 0.00 0.00 0.00 | 0.00 0.00 0.03 | 0.90 1.21", "Ge1 | 1.46 1.46 -1.00 | -0.03 -0.03 -0.07 | -0.01 0.04", "Ge2 | -1.46 -1.46 -1.00 | 0.03 0.03 -0.06 | -0.01 0.04", "Ge3 | 1.31 -1.31 1.43 | -0.03 0.03 0.07 | 0.02 0.07", "Ge4 | -1.31 1.31 1.43 | 0.03 -0.03 0.07 | 0.02 0.07", "Ge5 | 2.80 0.04 -2.54 | 0.01 0.01 -0.03 | 0.01 0.03", "Ge6 | -2.80 -0.04 -2.54 | -0.01 -0.01 -0.03 | 0.01 0.03", "Ge7 | -0.04 -2.80 -2.54 | -0.01 -0.01 -0.03 | 0.01 0.03", "Ge8 | 0.04 2.80 -2.54 | 0.01 0.01 -0.03 | 0.01 0.03", "Ge9 | -2.77 0.02 2.97 | -0.01 0.01 0.03 | 0.00 0.02", "Ge10 | 0.02 -2.77 2.97 | 0.01 -0.01 0.03 | 0.00 0.02"]}, "curves_in_HSE06": {"columns": "x | Q in u½Å | the cell's energy in eV above its own minimum, of Ni_Ge(-1) | of Ni_Ge(-2). Brackets mark a point that the curve leaves out, as one charge's electrons are changing their state there or before it, and a dash one that wasn't obtained.", "points": ["-5.67 | -12.66 | 2.597 | (3.277)", "-4.20 | -9.38 | 1.403 | 2.031", "-2.81 | -6.28 | 0.613 | 1.096", "-1.47 | -3.27 | 0.159 | 0.456", "0.00 | 0.00 | 0.000 | 0.074", "0.25 | 0.56 | 0.004 | 0.042", "0.50 | 1.12 | 0.016 | 0.018", "0.75 | 1.67 | 0.035 | 0.005", "1.00 | 2.23 | 0.060 | 0.000", "2.38 | 5.32 | (0.236) | 0.135", "3.93 | 8.76 | – | 0.507", "6.31 | 14.08 | – | 1.715", "7.40 | 16.52 | – | 2.597"]}, "host_crystal": {"primitive_cell_Å": ["0.0000 2.8289 -2.8289", "-2.8285 -2.8288 0.0000", "0.0000 2.8289 2.8289"], "supercell_matrix": [[3, 6, 3], [3, 0, 3], [3, 0, -3]], "nearest_image_Å": 17, "means_over_directions_in_HSE06": {"optical_permittivity": 15.36, "static_permittivity": 15.4}, "masses_of_one_band_and_valley_in_HSE06": {"electron": {"density_of_states": 0.21, "harmonic_mean": 0.12}, "hole": {"density_of_states": 0.39, "harmonic_mean": 0.077}}}, "notes_on_the_results": {"notes_with_values_in_HSE06_unless_they_name_another_method": ["The search's lowest Ni_Ge(-1) in HSE06 had three unpaired electrons. A distorted one with a single unpaired electron was chosen by hand instead, as the likelier real state.", "In r²SCAN the level stops moving along the line before it reaches the valence band. An excited state, which an extended curve may follow, or other motions could still take it there, so this doesn't show that holes are captured slowly."]}, "run_times": ["HSE06 relaxation and search for lower electronic states in our DFT code, 3 runs (216 atoms): 47 to 88 s each on one H200.", "HSE06 in our DFT code: both charges' relaxations, the points of both curves, and the searches for lower electronic states (216 atoms): 537 s on one H200.", "HSE06 relaxation of the perfect supercell, and band edges in the primitive cell, in our DFT code (216 atoms): 15 s on one H100.", "HSE06 electron–phonon couplings with the band edges in our DFT code (216 atoms): 374 s on one H200.", "DD-r²SCAN in our DFT code: both charges' relaxations, the points of both curves, and the searches for lower electronic states (216 atoms): 980 s on one H200.", "DD-r²SCAN relaxation of the perfect supercell, and band edges in the primitive cell, in our DFT code (216 atoms): 20 s on one H200.", "HISS in our DFT code: both charges' relaxations, the points of both curves, and the searches for lower electronic states (216 atoms): 644 s on one H200.", "HISS relaxation of the perfect supercell, and band edges in the primitive cell, in our DFT code (216 atoms): 36 s on one H200.", "r²SCAN in our DFT code: both charges' relaxations, the points of both curves, and the searches for lower electronic states (216 atoms): 6,231 s on 32 vCPUs (AMD EPYC).", "r²SCAN relaxation of the perfect supercell, and band edges in the primitive cell, in our DFT code (216 atoms): 67 s on 32 vCPUs (AMD EPYC)."]}